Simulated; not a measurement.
{"formula": "Fe3PtAl4", "space_group": "Pmmm", "property": "plasma frequency and Fermi velocity", "method": {"name": "r²SCAN", "program": "The DFT code and BoltzTraP2 26.3.1", "known_error": "In our tests on 28 metals, its plasma frequencies missed the measured ones by 13% in the median and were mostly too high, most of all in the magnets Fe and FeSn, at 1.7 and 2.6 times the measured."}, "notes": ["BoltzTraP2 interpolated the bands from 1176 irreducible k-points. The sums over the Fermi surface are at 300 K, without spin–orbit coupling. The plasma frequency is Drude's, unscreened. All electrons are taken to have one mean free path λ, which isn't calculated. Correlations that make electrons heavier are left out.", "These are the figures of the magnetic order that is given, and can change much with that order.", "The remaining notes are on the crystal's structure and ground state.", "r²SCAN puts the magnetic metals Cr, Fe and Co too low in energy beside many of their compounds, so one that has been made can seem unstable, most of all where that element is among its competing phases.", "r²SCAN can give a metal moments that are too large, or that the real one lacks, and can choose the wrong order."], "caution": "The crystal's structure or ground state is in some doubt; see the notes after the results.", "structure": {"cell": {"a": 3.429, "b": 3.908, "c": 7.792}, "sites": [["Fe", "1a", 0, 0, 0], ["Fe", "2r", 0, 0.5, 0.2461], ["Pt", "1c", 0, 0, 0.5], ["Al", "1f", 0.5, 0.5, 0], ["Al", "1h", 0.5, 0.5, 0.5], ["Al", "2s", 0.5, 0, 0.2433]], "relaxed_in": "r²SCAN", "starting_structure": "a guess, made by putting other elements into a known structure and scaling its cell"}, "values": {"plasma_frequency_eV": 3.32, "rms_fermi_velocity_1e5_m_per_s": 4.83, "resistivity_times_mean_free_path_1e-16_ohm_m2": 23.0, "lowest_plasma_frequency_eV": 1.64, "highest_plasma_frequency_eV": 4.66, "resistivity_times_mean_free_path_along_best_axis_1e-16_ohm_m2": 12.8, "resistivity_times_mean_free_path_along_worst_axis_1e-16_ohm_m2": 81.4}, "ground_state": {"method": "r²SCAN", "program": "dft", "energy_above_hull_meV_per_atom": 73, "magnetic_order": "antiferromagnetic"}, "notes_on_the_results": {"notes": ["The plasma frequency is 4.66 eV along a, 2.94 along b and 1.64 along c, with a root mean square of 3.32. On their own k-mesh, these sums have 0.24 states per eV and atom at the Fermi level.", "The resistivity times λ is 12.8 × 10⁻¹⁶ Ω m² along a, 25.0 along b and 81.4 along c, with a harmonic mean of 23.0.", "The remaining notes are on the crystal's structure and ground state.", "The crystal's relaxation moved far from the starting structure."]}, "run_times": {"this_property": ["r²SCAN single point with band energies, 9 runs (16 atoms, 440 k-points, spin-polarised): from 32 s (bands at 84 k-points) to 54 s (bands at 320 k-points) on 16 vCPUs (Intel Xeon), summing to 6.4 min.", "BoltzTraP2, band interpolation and Boltzmann transport, 4 runs (16 atoms, 16 bands): from 6 s (84 irreducible k-points) to 12 s (1,176 irreducible k-points) on 4 vCPUs (Intel Xeon), summing to 31 s.", "Together these used 1.7 vCPU-hours."]}}